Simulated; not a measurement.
{"formula": "MgO", "space_group": "Ibam", "property": "Bader charges", "method": {"name": "r²SCAN, with Bader's analysis of the density", "program": "our DFT code", "known_error": "In our tests on over 100 crystals, our DFT code's and VASP's mean charges of an element differed by 0.01 e in the median, and by about 0.3 e at most, in perchlorates, where our DFT code's match a calculation with all the electrons."}, "notes": ["A Bader charge is not an oxidation state: in a salt it's usually smaller, and in an alloy it also counts how the atoms share the space.", "Our own script averages the atoms' charges, and gives any maximum of the density on a bond between two like atoms of a non-metal or metalloid to those atoms.", "The remaining notes are on the crystal's structure and ground state.", "The gap in r²SCAN is typically 20 to 30% too narrow, by our tests."], "structure": {"cell": {"a": 6.083, "b": 21.391, "c": 4.168}, "sites": [["Mg", "8j", 0.165, 0.1282, 0], ["Mg", "8j", 0.1657, 0.2906, 0], ["Mg", "8j", 0.1671, 0.4524, 0], ["O", "8j", 0.1656, 0.8717, 0], ["O", "8j", 0.1658, 0.7094, 0], ["O", "8j", 0.1713, 0.5475, 0]], "relaxed_in": "r²SCAN", "starting_structure": "a calculated one from the Alexandria database"}, "values": {"mean_charges_e": {"Mg": 1.74, "O": -1.74}, "mean_basin_volumes_Å3": {"Mg": 4.8, "O": 17.8}}, "ground_state": {"method": "r²SCAN", "program": "our DFT code", "energy_above_hull_meV_per_atom": 91, "magnetic_order": "none"}, "notes_on_the_results": {"notes": ["The remaining notes are on the crystal's structure and ground state.", "The crystal lies 91 meV per atom above another structure of this formula, a measured one (COD 9006768) in space group Fm-3m."]}, "run_times": {"this_property": ["Our DFT code, r²SCAN single point with Bader charges (24 atoms, 200 k-points): 9 s on 16 vCPUs (AMD EPYC)."]}}